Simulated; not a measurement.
{"formula": "Zr3Pt2In3", "space_group": "P-62m", "property": "plasma frequency and Fermi velocity", "method": {"name": "r²SCAN", "program": "The DFT code and BoltzTraP2 26.3.1", "known_error": "In our tests on 28 metals, its plasma frequencies missed the measured ones by 13% in the median and were mostly too high, most of all in the magnets Fe and FeSn, at 1.7 and 2.6 times the measured."}, "notes": ["BoltzTraP2 interpolated the bands from 120 irreducible k-points. The sums over the Fermi surface are at 300 K, without spin–orbit coupling. The plasma frequency is Drude's, unscreened. All electrons are taken to have one mean free path λ, which isn't calculated. Correlations that make electrons heavier are left out."], "structure": {"cell": {"a": 7.463, "c": 3.412}, "sites": [["Zr", "3f", 0.4161, 0, 0], ["Pt", "2d", "1/3", "2/3", 0.5], ["In", "3g", 0.7669, 0, 0.5]], "relaxed_in": "r²SCAN", "starting_structure": "a calculated one from the Alexandria database"}, "values": {"plasma_frequency_eV": 3.11, "rms_fermi_velocity_1e5_m_per_s": 3.94, "resistivity_times_mean_free_path_1e-16_ohm_m2": 22.1, "lowest_plasma_frequency_eV": 2.31, "highest_plasma_frequency_eV": 4.28, "resistivity_times_mean_free_path_along_best_axis_1e-16_ohm_m2": 13.2, "resistivity_times_mean_free_path_along_worst_axis_1e-16_ohm_m2": 33.4}, "ground_state": {"method": "r²SCAN", "program": "dft", "energy_above_hull_meV_per_atom": 16, "magnetic_order": "none"}, "notes_on_the_results": {"notes": ["The plasma frequency is 2.31 eV in the ab plane and 4.28 along c, with a root mean square of 3.11. On their own k-mesh, these sums have 0.49 states per eV and atom at the Fermi level.", "The resistivity times λ is 33.4 × 10⁻¹⁶ Ω m² in the ab plane and 13.2 along c, with a harmonic mean of 22.1."]}, "run_times": {"this_property": ["r²SCAN single point with band energies, 2 runs (8 atoms, 324 k-points): 26 s (bands at 64 k-points) and 37 s (bands at 120 k-points) on 4 vCPUs (AMD EPYC).", "r²SCAN single point with band energies (8 atoms, 324 k-points, bands at 320 k-points): 14 s on 16 vCPUs (AMD EPYC).", "BoltzTraP2, band interpolation and Boltzmann transport, 2 runs (8 atoms, 7 bands): 5 s (64 irreducible k-points) and 5 s (120 irreducible k-points) on 4 vCPUs (AMD EPYC).", "Together these used 8.6 vCPU-minutes."]}}